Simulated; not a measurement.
{"formula": "SrZn(CN2)2", "space_group": "Cmcm", "property": "quasiparticle band gap", "method": {"name": "G₀W₀ from r²SCAN with the DFT code's correction for the incomplete basis and the self-energy's off-diagonal terms, without phonons or spin–orbit coupling, but for the values that name the coupling", "program": "The DFT code, with the basis correction and the off-diagonal terms from", "known_error": "In our tests on 8 compounds of Zn, G₀W₀ from r²SCAN with the basis correction and the self-energy's diagonal alone missed 4 measured band gaps by 0.3 eV on average (by 11% in the median) and by 0.6 at worst, and was too wide in 3 and too narrow in 1. It lay from 0.13 eV below to 1.20 eV above the 4 measured optical gaps, which excitons can lower, and differed from them by 18% in the median. Spin–orbit coupling was included in those tests. This record also has the off-diagonal terms, which usually narrow the gaps of Zn's oxides. With them and with spin–orbit coupling, in 3 compounds of Zn, G₀W₀ from r²SCAN missed 3 measured band gaps by 0.2 eV on average (by 9% in the median) and by 0.3 at worst, and was too wide in 2 and too narrow in 1."}, "notes": ["For the gap with spin–orbit coupling, each band edge is moved as the coupling moves it in r²SCAN.", "Excitons absorb light below this gap: by some tens of meV in a covalent semiconductor, by up to several tenths of an eV in an oxide, and by 1 to 4 eV where molecular ions or separate groups, such as NO₂⁻ or VO₄³⁻, hold them.", "Coordinates of k are in the reciprocal axes of the conventional cell."], "caution": "Some of these results are doubtful; see the notes after them.", "values": {"band_gap_eV": 5.38, "gap_type": "indirect, but nearly direct", "valence_top_at": "Γ", "conduction_bottom_at": "near k = (0, 0.33, 0)", "least_direct_gap_eV": 5.4, "least_direct_gap_at": "Γ", "numerical_error_eV": 0.25, "quasiparticle_weight_at_valence_top": 0.79, "quasiparticle_weight_at_conduction_bottom": 0.84, "gap_between_the_same_states_in_r²SCAN_eV": 3.49, "gap_between_the_same_states_with_bare_exchange_eV": 11.3, "band_gap_with_spin_orbit_eV": 5.38, "least_direct_gap_with_spin_orbit_eV": 5.4}, "structure": {"cell": {"a": 3.601, "b": 19.968, "c": 6.367}, "sites": [["Sr", "4c", 0, 0.3783, 0.25], ["Zn", "4c", 0, 0.1199, 0.25], ["C", "4a", 0, 0, 0], ["C", "4c", 0, 0.7289, 0.25], ["N", "4c", 0, 0.6659, 0.25], ["N", "4c", 0, 0.7889, 0.25], ["N", "8f", 0, 0.0613, 0.506]], "relaxed_in": "r²SCAN", "starting_structure": "a calculated one from the Open Quantum Materials Database"}, "ground_state": {"method": "r²SCAN", "program": "dft", "energy_above_hull_meV_per_atom": 0, "band_gap_eV": 3.45, "magnetic_order": "none"}, "notes_on_the_results": {"notes": ["At their nearest, the two edges' k-points lie 0.10 Å⁻¹ apart.", "Other k-points, in another valley or along a flat band, lie so near an edge in energy that whether the gap is direct is too close to tell. Taken at face value, the valence band is 0.04 eV lower at a point near k = (0.17, 0, 0) than at Γ.", "On 36 k-points, with the screening and the empty bands cut off at 100 eV, G₀W₀'s gap is an unconverged 4.94 eV between the two states that form the edges with the basis correction, but before the bands mix. Extrapolating the mesh, from 15 and 36 points, changes that by +0.01 eV. The DFT code's own correction for the incomplete basis, taken from two further runs on that finer mesh, one without it and one with it and with the program's own choice of bands and screening cutoff, changes it by +0.48 eV. The self-energy's off-diagonal terms, which let the bands mix, are from one more run on that mesh, and change the gap by −0.04 eV. An edge lies between the mesh's points, where the correction is interpolated. The numerical error is about ±0.25 eV, mostly from the basis. The basis's share of that error isn't measured for this crystal, but is taken as 40% of the correction, and at least 0.25 eV. That of the mixing isn't estimated, and is left out.", "Where r²SCAN mixes Zn's filled 3d levels into the valence top, the off-diagonal terms can undo part of that and raise the top, though no second code has checked by how much.", "The weights Z, the gaps between the same states and any remark on the bands' order are for the states before they mix.", "The compact d levels of Zn converge very slowly with the basis in GW, so where they form a band edge, the gap rests on the DFT code's correction for that basis, and may be off by a few tenths of an eV. Its accuracy isn't established for Zn, where the error may be larger.", "Spin–orbit coupling changes r²SCAN's gap by under 0.02 eV.", "The quasiparticle equation is linearised, but for the off-diagonal terms' effect, which is the difference between its roots with and without them. The weights Z are from the runs without the basis correction.", "The DFT code gives the quasiparticle levels and their correction for the basis, and our own scripts extrapolate them in k-points and interpolate them onto a denser mesh of k-points."]}, "run_times": {"this_property": ["G₀W₀@r²SCAN quasiparticle energies with their ground state (16 atoms, 15 k-points, 570 bands, 100 eV screening cutoff): 34 s on 4 vCPUs (Intel Xeon).", "G₀W₀@r²SCAN quasiparticle energies with their ground state (16 atoms, 36 k-points, 570 bands, 100 eV screening cutoff): 12 s on 16 vCPUs (Intel Xeon).", "r²SCAN single point with band energies, 2 runs (16 atoms, 40 k-points): 8 s (bands at 1 k-point) and 12 s (bands at 14 k-points) on 4 vCPUs (Intel Xeon).", "G₀W₀@r²SCAN quasiparticle energies without the basis correction, with their ground state (16 atoms, 36 k-points, 570 bands, 100 eV screening cutoff): 60 s on 4 vCPUs (Intel Xeon).", "G₀W₀@r²SCAN quasiparticle energies with the basis correction, with their ground state (16 atoms, 36 k-points, 348 bands, 100 eV screening cutoff): 52 s on 4 vCPUs (Intel Xeon).", "G₀W₀@r²SCAN quasiparticle energies with the basis correction and off-diagonal terms, with their ground state (16 atoms, 36 k-points, 348 bands, 100 eV screening cutoff): 68 s on 4 vCPUs (Intel Xeon).", "r²SCAN+SOC single point with band energies (16 atoms, 40 k-points, with a search for the band edges over many further k-points): 20 s on 16 vCPUs (Intel Xeon).", "Together these used 24 vCPU-minutes."]}}